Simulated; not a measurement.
{"material": "amorphous Si₀.₈Zr₀.₂O₂ on monolayer WS₂", "family": "amorphous insulators on monolayer channels", "design": {"channel": "WS2", "host": "Si", "guest": "Zr", "share": 0.2, "nitrogen": 0}, "what": "one periodic stack of amorphous Si₀.₈Zr₀.₂O₂ and monolayer WS₂, with two interfaces", "formula": "W12Zr8H8O84S24Si32", "method": "A stack is periodic, with one perfect trigonal prismatic sheet of 12 formula units between the two faces of a film of the insulator. The film was melted and quenched alone by the learned potential PET-MAD, with every mass set to 25 u, and four hydrogens on each face, which extra anions balance (two H₂O in an oxide). Restraints kept it within 21 Å, the anions apart, and each hydrogen on an anion near its face. That potential, with D3's dispersion, laid the sheet on the film and set the stack's height. Then r²SCAN+rVV10 relaxed its atoms for up to about eight steps at Γ, and r²SCAN at one other k-point lined up the sheet and the film's middle by the potentials at their atoms. The insulator's edges are medians over 6 cells of the glass alone, which PET-MAD quenched and r²SCAN relaxed. They are from PBE0 with 1/ε∞ of exact exchange, in one snapshot of PET-MAD's zero-point and 300 K vibrations. The sheet is cut from the 2H crystal, as r²SCAN+rVV10 relaxes that. Its edges are the free sheet's in HSE06, each moved as spin–orbit coupling moves r²SCAN's. The code is our DFT code, but for the crystal, the spin–orbit shifts and the glass's ε∞, which are VASP's.", "check_against_measurements": {"summary": "This method failed its check, against 20 barriers for holes by photoemission on MoS₂ and WS₂ of one or more layers. A change of insulator was 1.31 eV off (root mean square), where 0.5 was allowed and predicting no change gives 1.28. The values were 1.0 eV off, and the worst, one each of TiO₂ and ZnO, 2.5 eV. Three changes of channel on silica were 0.95 eV off, against 0.57. Six conduction edges by internal photoemission were from 0.4 eV too low to 1.4 eV too high. These figures are from before hydrogen was tethered to the anions in the melt. The channel's gap, which the barrier for electrons subtracts, is unchecked, as are the density, the permittivity and the bonds.", "properties": {}}, "caveats": ["The barriers rest on the dipoles of the film's faces, which the potential and the assumed amount of hydrogen set, and the standard errors leave that out. The potential feels no long-range field, and nothing keeps a film unpolarised. So a stack's barriers are for the film's middle, between faces whose own can differ by 2 eV. An insulator that is grown on a sheet may meet it quite differently, and its screening of the sheet's gap isn't included.", "A stack has a gap if r²SCAN gives it over 0.3 eV at its one k-point. The others are averaged in, and the mean is unsound if they are the majority.", "By our own rule, a cell is partly crystallised if its cations' strongest Bragg peak is over half a perfect crystal's. Glassy ones have 0.15 to 0.4 of it, and some lie between.", "The hybrid's gaps of these glasses can miss those of real films by about 2 eV either way. Silica's is 9.9 eV against a measured 8.9 (Afanas'ev and Stesmans, 2000).", "The quick quench leaves defects in some films, such as molecules of water, or silicon with under four anions."], "against_photoemission": "This very pair wasn't compared. In the check's SiO₂ on monolayer WS₂, the barrier for holes is 0.97 eV above one group's measured value. In the check's SiO₂ on multilayer WS₂, the insulator's conduction edge over the channel's valence edge is 0.59 eV above one group's measured value, and the barrier for holes is 0.85 eV above one group's measured value. This design may miss by another amount.", "this_stack": {"electron_barrier_ev": 2.67, "hole_barrier_ev": 4.221, "r2scan_gap_at_one_k_point_ev": 2.474}, "mean_of_all_stacks": {"electron_barrier_ev": 2.551, "hole_barrier_ev": 4.341, "percent_with_a_gap": 100.0}, "partly_crystallised": false, "strongest_bragg_peak_of_the_cations": 0.172, "closest_pair_across_without_hydrogen": {"atoms": "S–O", "angstrom": 3.08}, "hydrogens_on_no_anion": 0, "quench_ps": 13.8, "structure_from_learned_potential": {"lattice_angstrom": [[10.97, 0.0, 0.0], [-5.485, 9.5, 0.0], [0.0, 0.0, 28.151]], "sites_fractional": [["W", 0.17, 0.6478, 0.0601], ["S", 0.8366, 0.3147, 0.0059], ["S", 0.8358, 0.3141, 0.1161], ["W", 0.3362, 0.9807, 0.0594], ["S", 0.0012, 0.6459, 0.0046], ["S", 0.0031, 0.6489, 0.1151], ["W", 0.1697, 0.1477, 0.0598], ["S", 0.8342, 0.8134, 0.0044], ["S", 0.8368, 0.815, 0.1151], ["W", 0.3363, 0.481, 0.0606], ["S", 0.002, 0.1479, 0.0047], ["S", 0.003, 0.1466, 0.1154], ["W", 0.5019, 0.8136, 0.0606], ["S", 0.1692, 0.4801, 0.005], ["S", 0.1693, 0.4814, 0.116], ["W", 0.5024, 0.3143, 0.0608], ["S", 0.1692, 0.9813, 0.0038], ["S", 0.1689, 0.9798, 0.114], ["W", 0.6689, 0.6471, 0.0604], ["S", 0.337, 0.3152, 0.0048], ["S", 0.3345, 0.3131, 0.116], ["W", 0.8354, 0.9805, 0.06], ["S", 0.503, 0.6473, 0.005], ["S", 0.5031, 0.6479, 0.1162], ["W", 0.669, 0.1471, 0.0606], ["S", 0.3365, 0.8138, 0.0044], ["S", 0.3354, 0.8153, 0.1155], ["W", 0.8351, 0.4806, 0.0608], ["S", 0.5042, 0.149, 0.0047], ["S", 0.5017, 0.1467, 0.1157], ["W", 0.0021, 0.8141, 0.0593], ["S", 0.6692, 0.4802, 0.0058], ["S", 0.6695, 0.4817, 0.1164], ["W", 0.0031, 0.3143, 0.0607], ["S", 0.6681, 0.9799, 0.0054], ["S", 0.6697, 0.981, 0.1159], ["Si", 0.0819, 0.9411, 0.5963], ["O", 0.9598, 0.022, 0.3658], ["O", 0.0666, 0.2108, 0.2983], ["O", 0.0367, 0.9555, 0.4438], ["O", 0.3429, 0.6823, 0.6442], ["O", 0.2152, 0.8213, 0.5088], ["O", 0.7799, 0.3393, 0.5675], ["Si", 0.6504, 0.8582, 0.4306], ["Si", 0.8398, 0.4019, 0.7143], ["O", 0.2366, 0.3342, 0.5353], ["Si", 0.0512, 0.7274, 0.5214], ["Si", 0.8048, 0.8543, 0.6567], ["Si", 0.381, 0.0032, 0.2738], ["O", 0.5148, 0.0261, 0.6301], ["O", 0.5494, 0.4292, 0.2536], ["O", 0.4887, 0.0903, 0.7861], ["O", 0.2828, 0.2305, 0.7969], ["O", 0.9051, 0.7297, 0.3897], ["O", 0.0155, 0.3336, 0.5666], ["Si", 0.9036, 0.7968, 0.4411], ["Zr", 0.4211, 0.9167, 0.4895], ["O", 0.4099, 0.2483, 0.5584], ["O", 0.8688, 0.3055, 0.4113], ["O", 0.0072, 0.1841, 0.4413], ["Zr", 0.8736, 0.0043, 0.766], ["O", 0.6849, 0.573, 0.9044], ["O", 0.7329, 0.2238, 0.8283], ["O", 0.7337, 0.3533, 0.9065], ["Zr", 0.5975, 0.3111, 0.5335], ["O", 0.4908, 0.2843, 0.4091], ["O", 0.2253, 0.8953, 0.2521], ["O", 0.5238, 0.0895, 0.8874], ["Si", 0.5417, 0.4361, 0.4324], ["O", 0.6901, 0.9024, 0.641], ["O", 0.8689, 0.5444, 0.743], ["O", 0.0031, 0.5731, 0.542], ["O", 0.022, 0.9519, 0.2847], ["O", 0.4025, 0.966, 0.4249], ["Si", 0.8482, 0.2425, 0.5545], ["Si", 0.8151, 0.3224, 0.359], ["O", 0.0473, 0.5364, 0.8022], ["O", 0.2567, 0.2575, 0.6252], ["O", 0.7398, 0.688, 0.6443], ["Si", 0.6171, 0.5738, 0.2768], ["O", 0.5972, 0.8165, 0.3756], ["O", 0.755, 0.6375, 0.31], ["Zr", 0.2173, 0.3842, 0.4265], ["Si", 0.6079, 0.5546, 0.6182], ["Si", 0.6974, 0.2027, 0.8839], ["O", 0.5029, 0.6028, 0.5956], ["O", 0.7518, 0.0925, 0.5807], ["O", 0.8008, 0.99, 0.2934], ["O", 0.2011, 0.9873, 0.8511], ["Si", 0.615, 0.9682, 0.6074], ["O", 0.8332, 0.2125, 0.4985], ["O", 0.2703, 0.5808, 0.5587], ["O", 0.2172, 0.2048, 0.4049], ["Zr", 0.9007, 0.5489, 0.604], ["O", 0.6403, 0.5495, 0.3926], ["O", 0.1977, 0.4183, 0.7753], ["O", 0.4701, 0.9239, 0.2863], ["O", 0.8255, 0.8745, 0.713], ["O", 0.2059, 0.6271, 0.7244], ["O", 0.531, 0.3369, 0.8549], ["O", 0.9379, 0.7144, 0.4815], ["O", 0.0821, 0.6499, 0.6436], ["O", 0.1734, 0.0807, 0.2099], ["O", 0.7116, 0.0392, 0.7684], ["Si", 0.6861, 0.449, 0.8738], ["O", 0.661, 0.1872, 0.3512], ["O", 0.3112, 0.3266, 0.7125], ["O", 0.8191, 0.4187, 0.6592], ["O", 0.5008, 0.8368, 0.5726], ["O", 0.9769, 0.8001, 0.2111], ["O", 0.1618, 0.4747, 0.2707], ["O", 0.962, 0.8062, 0.8934], ["O", 0.9756, 0.3816, 0.7248], ["O", 0.759, 0.8037, 0.4475], ["Si", 0.9633, 0.0454, 0.3086], ["O", 0.9619, 0.9348, 0.6321], ["O", 0.1683, 0.4213, 0.363], ["Si", 0.1601, 0.4296, 0.5351], ["Si", 0.0351, 0.8802, 0.842], ["Zr", 0.4698, 0.1192, 0.3789], ["O", 0.5619, 0.6835, 0.2743], ["Si", 0.9338, 0.5913, 0.7963], ["Si", 0.2257, 0.7041, 0.6737], ["Si", 0.0587, 0.0849, 0.4117], ["O", 0.3971, 0.1555, 0.6752], ["O", 0.1251, 0.069, 0.559], ["Si", 0.6556, 0.1484, 0.7779], ["Si", 0.4026, 0.6719, 0.593], ["O", 0.5213, 0.4268, 0.6547], ["Zr", 0.3851, 0.1506, 0.8286], ["O", 0.0518, 0.1602, 0.7462], ["O", 0.9415, 0.9456, 0.8217], ["O", 0.6236, 0.4363, 0.4802], ["O", 0.4174, 0.4705, 0.4416], ["O", 0.0159, 0.7593, 0.804], ["Si", 0.1098, 0.4911, 0.757], ["Si", 0.3719, 0.289, 0.6668], ["O", 0.7041, 0.2648, 0.7362], ["Si", 0.8568, 0.1825, 0.4452], ["Si", 0.3652, 0.0071, 0.6518], ["Si", 0.0839, 0.3624, 0.3132], ["Si", 0.1024, 0.9328, 0.2396], ["O", 0.9252, 0.3358, 0.3188], ["Si", 0.2107, 0.2831, 0.7585], ["O", 0.2329, 0.967, 0.6158], ["O", 0.69, 0.5072, 0.581], ["Si", 0.7817, 0.5946, 0.363], ["O", 0.1419, 0.4512, 0.4796], ["O", 0.5351, 0.1116, 0.5131], ["O", 0.4603, 0.1302, 0.235], ["O", 0.5248, 0.8166, 0.4681], ["O", 0.7757, 0.1313, 0.9113], ["Si", 0.2567, 0.2271, 0.5688], ["Zr", 0.6029, 0.8625, 0.3082], ["O", 0.8141, 0.4686, 0.359], ["O", 0.3033, 0.8723, 0.6867], ["O", 0.737, 0.0307, 0.4286], ["O", 0.8044, 0.5204, 0.8329], ["O", 0.0046, 0.787, 0.5699], ["O", 0.3528, 0.0644, 0.3223], ["H", 0.247, 0.4812, 0.2589], ["H", 0.0039, 0.7474, 0.1905], ["H", 0.2751, 0.1283, 0.2085], ["H", 0.5028, 0.2279, 0.2453], ["H", 0.4901, 0.0582, 0.9193], ["H", 0.026, 0.8056, 0.9166], ["H", 0.7741, 0.6613, 0.9036], ["H", 0.8707, 0.1902, 0.9221]]}, "structure_after_r2scan": {"lattice_angstrom": [[10.97, 0.0, 0.0], [-5.485, 9.5, 0.0], [0.0, 0.0, 28.151]], "sites_fractional": [["W", 0.1522, 0.5795, 0.0645], ["S", 0.8202, 0.247, 0.0098], ["S", 0.8188, 0.246, 0.1205], ["W", 0.3194, 0.9125, 0.0638], ["S", 0.9849, 0.5789, 0.0087], ["S", 0.9858, 0.5803, 0.1204], ["W", 0.1523, 0.0796, 0.0643], ["S", 0.8181, 0.7461, 0.0088], ["S", 0.8183, 0.7458, 0.1201], ["W", 0.3193, 0.4132, 0.0645], ["S", 0.9853, 0.0797, 0.0087], ["S", 0.9861, 0.079, 0.1204], ["W", 0.4855, 0.7457, 0.0646], ["S", 0.1522, 0.4126, 0.0089], ["S", 0.153, 0.4133, 0.1205], ["W", 0.486, 0.2461, 0.0644], ["S", 0.1518, 0.9127, 0.0082], ["S", 0.1532, 0.9124, 0.1192], ["W", 0.6517, 0.5791, 0.0646], ["S", 0.3195, 0.2466, 0.0086], ["S", 0.3194, 0.2463, 0.1198], ["W", 0.8191, 0.913, 0.0646], ["S", 0.4857, 0.5794, 0.0087], ["S", 0.4855, 0.5794, 0.1205], ["W", 0.6522, 0.079, 0.0647], ["S", 0.319, 0.745, 0.0085], ["S", 0.3189, 0.7467, 0.1201], ["W", 0.8185, 0.4133, 0.0649], ["S", 0.4869, 0.08, 0.0084], ["S", 0.4849, 0.0785, 0.12], ["W", 0.9851, 0.7459, 0.0642], ["S", 0.6522, 0.4132, 0.0092], ["S", 0.6515, 0.4125, 0.1207], ["W", 0.9864, 0.2461, 0.065], ["S", 0.6522, 0.9122, 0.009], ["S", 0.6522, 0.9125, 0.1205], ["Si", 0.0903, 0.9651, 0.5928], ["O", 0.9673, 0.0486, 0.3671], ["O", 0.0807, 0.2272, 0.2971], ["O", 0.0471, 0.9753, 0.4434], ["O", 0.3507, 0.7073, 0.6414], ["O", 0.2233, 0.8399, 0.5072], ["O", 0.7886, 0.3611, 0.5692], ["Si", 0.6611, 0.8806, 0.4306], ["Si", 0.8422, 0.4284, 0.715], ["O", 0.2455, 0.3575, 0.5308], ["Si", 0.0589, 0.7465, 0.5196], ["Si", 0.8145, 0.8794, 0.6536], ["Si", 0.3861, 0.024, 0.2748], ["O", 0.5247, 0.0518, 0.6267], ["O", 0.5462, 0.4453, 0.2565], ["O", 0.4833, 0.1091, 0.7808], ["O", 0.2839, 0.2552, 0.7948], ["O", 0.9154, 0.752, 0.3877], ["O", 0.0254, 0.3546, 0.5639], ["Si", 0.9133, 0.8169, 0.4394], ["Zr", 0.4312, 0.937, 0.4888], ["O", 0.418, 0.2708, 0.5555], ["O", 0.886, 0.3269, 0.408], ["O", 0.017, 0.2045, 0.4439], ["Zr", 0.8733, 0.0265, 0.7636], ["O", 0.6922, 0.5744, 0.9092], ["O", 0.7212, 0.2224, 0.8274], ["O", 0.7231, 0.3453, 0.9069], ["Zr", 0.6072, 0.3315, 0.5328], ["O", 0.4987, 0.2985, 0.4104], ["O", 0.2303, 0.9068, 0.256], ["O", 0.4968, 0.0998, 0.8822], ["Si", 0.5524, 0.4535, 0.4315], ["O", 0.6984, 0.9255, 0.6376], ["O", 0.8681, 0.566, 0.7458], ["O", 0.009, 0.5932, 0.5416], ["O", 0.0273, 0.9632, 0.2884], ["O", 0.4187, 0.9851, 0.4235], ["Si", 0.8576, 0.2676, 0.5525], ["Si", 0.8321, 0.3455, 0.356], ["O", 0.0602, 0.5664, 0.8005], ["O", 0.2642, 0.2842, 0.6212], ["O", 0.7503, 0.7129, 0.641], ["Si", 0.6216, 0.5935, 0.2774], ["O", 0.608, 0.8399, 0.3755], ["O", 0.7623, 0.6563, 0.3089], ["Zr", 0.2293, 0.4071, 0.4253], ["Si", 0.6151, 0.5789, 0.616], ["Si", 0.6741, 0.1947, 0.8823], ["O", 0.5124, 0.629, 0.5925], ["O", 0.761, 0.1139, 0.5767], ["O", 0.8116, 0.0113, 0.2935], ["O", 0.1984, 0.0115, 0.8498], ["Si", 0.6239, 0.9925, 0.6042], ["O", 0.8409, 0.248, 0.4959], ["O", 0.2788, 0.6034, 0.5562], ["O", 0.2265, 0.2268, 0.4056], ["Zr", 0.9067, 0.5739, 0.6038], ["O", 0.6528, 0.5633, 0.3914], ["O", 0.2057, 0.4456, 0.7717], ["O", 0.4814, 0.9512, 0.2877], ["O", 0.8354, 0.9002, 0.7098], ["O", 0.2151, 0.6545, 0.7218], ["O", 0.5396, 0.3533, 0.8513], ["O", 0.9461, 0.7316, 0.4792], ["O", 0.0902, 0.6758, 0.6416], ["O", 0.161, 0.0735, 0.2097], ["O", 0.7067, 0.0557, 0.7622], ["Si", 0.6914, 0.4547, 0.8755], ["O", 0.6765, 0.2112, 0.349], ["O", 0.3092, 0.3425, 0.7093], ["O", 0.8216, 0.451, 0.6601], ["O", 0.5074, 0.8609, 0.5698], ["O", 0.9738, 0.7919, 0.2194], ["O", 0.1798, 0.4896, 0.2679], ["O", 0.9587, 0.8321, 0.8936], ["O", 0.9808, 0.4114, 0.7231], ["O", 0.7695, 0.825, 0.4461], ["Si", 0.9732, 0.0638, 0.3094], ["O", 0.9709, 0.9601, 0.6287], ["O", 0.1815, 0.44, 0.361], ["Si", 0.1687, 0.453, 0.5321], ["Si", 0.032, 0.9034, 0.8422], ["Zr", 0.4854, 0.1393, 0.3778], ["O", 0.5719, 0.7076, 0.2745], ["Si", 0.9386, 0.6113, 0.7985], ["Si", 0.2349, 0.7307, 0.6712], ["Si", 0.0679, 0.1071, 0.4129], ["O", 0.4061, 0.1822, 0.6705], ["O", 0.1335, 0.0927, 0.5552], ["Si", 0.6505, 0.1635, 0.775], ["Si", 0.4107, 0.6962, 0.5904], ["O", 0.5255, 0.4547, 0.6533], ["Zr", 0.3842, 0.1706, 0.8258], ["O", 0.0508, 0.1862, 0.7447], ["O", 0.9396, 0.968, 0.8194], ["O", 0.6357, 0.457, 0.4795], ["O", 0.4302, 0.4922, 0.4397], ["O", 0.0109, 0.7785, 0.8059], ["Si", 0.1175, 0.5193, 0.7546], ["Si", 0.3767, 0.3136, 0.6637], ["O", 0.7081, 0.2886, 0.736], ["Si", 0.8683, 0.207, 0.4444], ["Si", 0.3744, 0.033, 0.6481], ["Si", 0.0993, 0.38, 0.3108], ["Si", 0.1007, 0.9341, 0.2431], ["O", 0.9413, 0.3566, 0.3158], ["Si", 0.2122, 0.3062, 0.756], ["O", 0.2416, 0.991, 0.612], ["O", 0.6949, 0.5277, 0.5794], ["Si", 0.7942, 0.6144, 0.3612], ["O", 0.1508, 0.4773, 0.4769], ["O", 0.5449, 0.1316, 0.513], ["O", 0.4569, 0.1479, 0.2348], ["O", 0.5356, 0.8362, 0.4683], ["O", 0.7296, 0.1009, 0.9082], ["Si", 0.265, 0.2509, 0.5651], ["Zr", 0.6132, 0.8861, 0.308], ["O", 0.8338, 0.4933, 0.3562], ["O", 0.3128, 0.8994, 0.6834], ["O", 0.7464, 0.0535, 0.4297], ["O", 0.8185, 0.5302, 0.8376], ["O", 0.0124, 0.8107, 0.5668], ["O", 0.3615, 0.089, 0.3232], ["H", 0.2447, 0.4748, 0.2493], ["H", 0.9993, 0.7317, 0.2026], ["H", 0.2626, 0.1267, 0.2072], ["H", 0.4971, 0.2463, 0.2444], ["H", 0.4529, 0.0181, 0.9024], ["H", 0.0219, 0.8536, 0.92], ["H", 0.7753, 0.6673, 0.9062], ["H", 0.7846, 0.1391, 0.9368]]}, "definitions": "The barrier for holes is the channel's valence edge less the insulator's, and that for electrons is the insulator's conduction edge less the channel's. By our own rule, the glass's valence edge passes over one filled level for every 20 anions, which in oxides usually puts it 0.2 to 0.7 eV under the highest, and with nitrogen can put it further. Its conduction edge passes over up to as many empty levels that are spread over fewer than ten atoms.", "run_times": ["r²SCAN and HSE06 on the channel in our DFT code, 2 runs (3 to 12 atoms): 22 to 28 s each on 16 vCPUs (AMD EPYC, Intel Xeon).", "melt, quench and vibrations of the glass with PET-MAD, 6 runs (105 atoms): 2,096 to 2,919 s each on 4 vCPUs (AMD EPYC).", "r²SCAN relaxation of the glass in our DFT code, 6 runs (105 atoms): 147 to 298 s each on 16 vCPUs (AMD EPYC, Intel Xeon).", "levels of the glass in our DFT code, once with HSE06 and twice with dielectric-dependent PBE0, 6 runs (105 atoms): 172 to 448 s each on 16 vCPUs (AMD EPYC, Intel Xeon).", "melt and quench of the film with PET-MAD, 16 runs (132 atoms): 1,744 to 2,681 s each on 4 vCPUs (AMD EPYC).", "relaxation of the sheet on the film with PET-MAD and D3, 16 runs (168 atoms): 298 to 774 s each on 4 vCPUs (AMD EPYC, Intel Xeon).", "r²SCAN+rVV10 relaxation of the stack in our DFT code, 16 runs (168 atoms): 59 to 331 s each on 16 vCPUs (AMD EPYC, Intel Xeon)."]}